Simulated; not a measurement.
{"formula": "LiGa2SnBr5", "space_group": "Cmc2_1", "property": "electric field gradients and quadrupole couplings", "method": {"name": "r²SCAN+rVV10", "program": "dft", "known_error": "In our tests on 74 crystals, 83 quadrupole couplings of various elements lay typically 10% from the measured ones, and within 25% four times in five, though small ones can be far off."}, "notes": ["The gradients are for atoms at rest. Vzz is the tensor's principal value of largest size. A coupling is the size of eQVzz/h, for the isotope's tabulated quadrupole moment Q (Stone, IAEA, INDC(NDS)-0833, 2021). A site's number counts its element's sites in the structure's order.", "Spin–orbit coupling is left out, which can move the gradients at and beside Sn. In our tests it moved some heavy elements' by next to nothing, and Bi's in Bi₂Se₃ by over half.", "The remaining notes are on the crystal's structure and ground state.", "The gap of a halide in r²SCAN+rVV10 is typically 25 to 35% too narrow, by our tests."], "caution": "Some of these results are doubtful; see the notes after them.", "structure": {"cell": {"a": 4.274, "b": 18.364, "c": 13.007}, "sites": [["Li", "4a", 0, 0.0358, 0], ["Ga", "4a", 0, 0.363, 0.0571], ["Ga", "4a", 0, 0.4177, 0.7281], ["Sn", "4a", 0, 0.315, 0.3424], ["Br", "4a", 0, 0.0236, 0.6718], ["Br", "4a", 0, 0.1699, 0.3947], ["Br", "4a", 0, 0.1721, 0.0035], ["Br", "4a", 0, 0.2307, 0.7006], ["Br", "4a", 0, 0.5021, 0.4177]], "relaxed_in": "r²SCAN+rVV10", "starting_structure": "a calculated one from the Alexandria database"}, "values": {"sites": {"Li": {"Vzz_1e21_V_per_m2": 0.034, "asymmetry": 0.75, "isotope": "7Li", "quadrupole_coupling_size_MHz": 0.033, "highest_NQR_line_MHz": 0.018}, "Ga1": {"Vzz_1e21_V_per_m2": -0.9, "asymmetry": 1.0, "isotope": "69Ga", "quadrupole_coupling_size_MHz": 3.71, "highest_NQR_line_MHz": 2.14}, "Ga2": {"Vzz_1e21_V_per_m2": -1.72, "asymmetry": 0.24, "isotope": "69Ga", "quadrupole_coupling_size_MHz": 7.1, "highest_NQR_line_MHz": 3.59}, "Sn": {"Vzz_1e21_V_per_m2": -4.95, "asymmetry": 0.39}, "Br1": {"Vzz_1e21_V_per_m2": -6.94, "asymmetry": 0.0, "Vzz_axis": "towards a neighbouring Li", "isotope": "79Br", "quadrupole_coupling_size_MHz": 51.8, "highest_NQR_line_MHz": 25.9}, "Br2": {"Vzz_1e21_V_per_m2": 17.9, "asymmetry": 0.0, "Vzz_axis": "towards a neighbouring Sn", "isotope": "79Br", "quadrupole_coupling_size_MHz": 134, "highest_NQR_line_MHz": 66.9}, "Br3": {"Vzz_1e21_V_per_m2": -8.09, "asymmetry": 0.1, "Vzz_axis": "at 15° to its shortest bond (to Li)", "isotope": "79Br", "quadrupole_coupling_size_MHz": 60.4, "highest_NQR_line_MHz": 30.2}, "Br4": {"Vzz_1e21_V_per_m2": -13.6, "asymmetry": 0.38, "Vzz_axis": "at 84° to its shortest bond (to Sn)", "isotope": "79Br", "quadrupole_coupling_size_MHz": 102, "highest_NQR_line_MHz": 52.0}, "Br5": {"Vzz_1e21_V_per_m2": 4.81, "asymmetry": 0.4, "Vzz_axis": "at 59° to its shortest bond (to Li)", "isotope": "79Br", "quadrupole_coupling_size_MHz": 35.9, "highest_NQR_line_MHz": 18.4}}}, "ground_state": {"method": "r²SCAN+rVV10", "program": "dft", "energy_above_hull_meV_per_atom": 100, "magnetic_order": "none"}, "notes_on_the_results": {"notes": ["By Löwdin's projections, Br2's p orbital along the axis of Vzz holds 1.64 electrons, and the two across it 1.81 each on average; Br3's p orbital along the axis of Vzz holds 1.88 electrons, and the two across it 1.77 each on average; Br4's p orbital along the axis of Vzz holds 1.85 electrons, and the two across it 1.73 each on average. These counts move charge from anions to cations, so they compare only between sites with like neighbours, and to about 0.03 electron. In our tests an imbalance of under 0.2 electron followed the gradient poorly.", "Where the asymmetry is near 1, Vzz's sign and axis say little.", "The remaining notes are on the crystal's structure and ground state.", "The crystal's relaxation moved far from the starting structure."]}, "run_times": {"this_property": ["r²SCAN+rVV10 single point with electric field gradients (18 atoms, 80 k-points): 17 s on 16 vCPUs (Intel Xeon).", "r²SCAN+rVV10 single point (18 atoms, 80 k-points): 27 s on 16 vCPUs (Intel Xeon).", "Together these used 12 vCPU-minutes."]}}